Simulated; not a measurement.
{"formula": "Mg7IrPt2", "space_group": "P3m1", "property": "electric field gradients and quadrupole couplings", "method": {"name": "r²SCAN", "program": "dft", "known_error": "These runs use's own PAW data, which differ from the ground state's."}, "notes": ["The gradients are for atoms at rest. Vzz is the tensor's principal value of largest size. A coupling is the size of eQVzz/h, for the isotope's tabulated quadrupole moment Q (Stone, IAEA, INDC(NDS)-0833, 2021). A site's number counts its element's sites in the structure's order.", "Spin–orbit coupling is left out, which can move the gradients at and beside Ir and Pt. In our tests it moved some heavy elements' by next to nothing, and Bi's in Bi₂Se₃ by over half."], "caution": "Some of these results are doubtful; see the notes after them.", "structure": {"cell": {"a": 4.497, "c": 10.764}, "sites": [["Mg", "1a", 0, 0, 0], ["Mg", "1a", 0, 0, 0.2557], ["Mg", "1a", 0, 0, 0.5215], ["Mg", "1b", "1/3", "2/3", 0.3699], ["Mg", "1b", "1/3", "2/3", 0.8507], ["Mg", "1c", "2/3", "1/3", 0.1414], ["Mg", "1c", "2/3", "1/3", 0.6771], ["Ir", "1b", "1/3", "2/3", 0.1114], ["Pt", "1a", 0, 0, 0.7603], ["Pt", "1c", "2/3", "1/3", 0.4145]], "relaxed_in": "r²SCAN", "starting_structure": "a calculated one from the Alexandria database"}, "values": {"sites": {"Mg1": {"Vzz_1e21_V_per_m2": -0.42, "asymmetry": 0.0, "isotope": "25Mg", "quadrupole_coupling_size_MHz": 2.04, "highest_NQR_line_MHz": 0.611}, "Mg2": {"Vzz_1e21_V_per_m2": 0.24, "asymmetry": 0.0, "isotope": "25Mg", "quadrupole_coupling_size_MHz": 1.18, "highest_NQR_line_MHz": 0.353}, "Mg3": {"Vzz_1e21_V_per_m2": -0.84, "asymmetry": 0.0, "isotope": "25Mg", "quadrupole_coupling_size_MHz": 4.04, "highest_NQR_line_MHz": 1.21}, "Mg4": {"Vzz_1e21_V_per_m2": 1.24, "asymmetry": 0.0, "isotope": "25Mg", "quadrupole_coupling_size_MHz": 5.96, "highest_NQR_line_MHz": 1.79}, "Mg5": {"Vzz_1e21_V_per_m2": -0.46, "asymmetry": 0.0, "isotope": "25Mg", "quadrupole_coupling_size_MHz": 2.22, "highest_NQR_line_MHz": 0.667}, "Mg6": {"Vzz_1e21_V_per_m2": 2.18, "asymmetry": 0.0, "isotope": "25Mg", "quadrupole_coupling_size_MHz": 10.5, "highest_NQR_line_MHz": 3.15}, "Mg7": {"Vzz_1e21_V_per_m2": 0.04}, "Ir": {"Vzz_1e21_V_per_m2": 1.59, "asymmetry": 0.0, "Vzz_axis": "along c (towards a neighbouring Mg)", "isotope": "191Ir", "quadrupole_coupling_size_MHz": 31.5, "highest_NQR_line_MHz": 15.7}, "Pt1": {"Vzz_1e21_V_per_m2": 8.06, "asymmetry": 0.0}, "Pt2": {"Vzz_1e21_V_per_m2": 5.27, "asymmetry": 0.0}}}, "ground_state": {"method": "r²SCAN", "program": "dft", "energy_above_hull_meV_per_atom": 61, "magnetic_order": "none"}, "notes_on_the_results": {"notes": ["At Ir, a coarser mesh of k-points changes the gradient by 8%.", "By Löwdin's projections in the DFT code, Ir's d orbitals hold 8.88 electrons, and dxy + dx²−y² − (dxz + dyz)/2 − dz² is +0.01, with z along the axis of Vzz. These counts move charge from anions to cations, so they compare only between sites with like neighbours, and to about 0.03 electron. A positive imbalance makes Vzz more positive, but uneven p orbitals, which aren't counted, often outweigh it.", "The gradient at Pt1 and Pt2 is what is left of large parts that cancel.", "The gradient at Ir is less sure than the known error says.", "At Mg1, Mg2, Mg3, Mg4, Mg5, Mg6, Mg7, Pt1 and Pt2, a coarser mesh of k-points may change the gradient by up to a quarter, or by 0.04 × 10²¹ V/m² where it is small.", "We haven't compared a gradient at Pt1 and Pt2 with measurement, so the known error doesn't cover it.", "At Mg7 the asymmetry comes out as 0.00, and 25Mg's coupling and highest NQR line as 0.172 and 0.051 MHz. Only Vzz is given as a value, and it shows only that the gradient is near zero, since in a metal so small a one may be mostly the k-mesh's noise."]}, "run_times": {"this_property": ["r²SCAN single point with electric field gradients (10 atoms, 2,592 k-points): 63 s on 4 vCPUs (Intel Xeon).", "r²SCAN single point with electric field gradients on a coarser k-mesh as a check (10 atoms, 1,125 k-points): 77 s on 4 vCPUs (Intel Xeon).", "r²SCAN single point (10 atoms, 605 k-points): 39 s on 4 vCPUs (AMD EPYC).", "Together these used 12 vCPU-minutes."]}}